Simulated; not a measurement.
{"formula": "Pd7Cu4Au", "space_group": "P-3m1", "property": "relaxed structure and formation energy", "method": {"name": "r²SCAN", "program": "dft", "known_error": "On alloys and other crystals with few anions or none in our tests, it missed measured formation enthalpies by 0.05 eV per atom and volumes by 1.5% on average. Its competing phases and elements may have used any of our builds. Put on one zero, their energies agreed within 0.13 meV per atom in nine of ten, but about one magnetic run in fifty ended in another state."}, "notes": ["A learned potential took the relaxation's first steps, and DFT finished it. No distortion of lower symmetry was looked for, except any that an order of spins or orbitals brings, so the crystal may be unstable against one.", "The values with spin–orbit coupling rest on a further run, with no atom moved. All the others leave it out.", "The hull is built from a list of measured and predicted phases of these elements, in the same method. Most of those were relaxed by a learned potential and then loosely by DFT, which in a few left the potential's cell as it was.", "In our tests the cohesive energies of 22 transition metals missed by 0.4 eV per atom on average, and a compound carries its elements' errors in proportion.", "The states at the Fermi level are averaged over about 0.1 eV.", "A label such as Pd1 counts that element's sites, in the structure's order.", "The formation energy is relative to fcc Pd (ferromagnetic in r²SCAN, unlike the real metal; the moments lower that metal by about 10 meV per Pd atom), fcc Cu and fcc Au.", "Our list of phases has no other structure of this formula, so none was compared."], "values": {"formation_energy_eV_per_atom": -0.043, "energy_above_hull_meV_per_atom": 58, "cohesive_energy_eV_per_atom": 4.02, "band_gap_eV": 0.0, "states_at_fermi_level_per_eV_per_atom": 0.69, "unenhanced_sommerfeld_coefficient_mJ_per_K2_per_mol_of_atoms": 1.64, "density_g_per_cm3": 11.67, "volume_Å3_per_atom": 14.18, "magnetic_order": "none", "formation_energy_with_spin_orbit_eV_per_atom": -0.046, "band_gap_with_spin_orbit_eV": 0.0, "states_at_fermi_level_with_spin_orbit_per_eV_per_atom": 0.72, "dimensions_of_bonding": 3, "is_polar": false, "nearest_neighbours_Å": {"Cu–Cu": 2.51, "Pd–Cu": 2.53, "Pd–Pd": 2.65, "Pd–Au": 2.66}, "neighbours": {"Pd1": "8 Pd (2 at 2.65 and 6 at 2.91 Å) and 6 Cu at 2.69 Å", "Pd2": "6 Cu (3 at 2.64 and 3 at 2.96 Å), 7 Pd (1 at 2.65, 3 at 2.73 and 3 at 2.96 Å) and 1 Au at 2.66 Å", "Pd3": "4 Cu (3 at 2.53 and 1 at 2.56 Å) and 7 Pd (3 at 2.73, 1 at 2.74 and 3 at 2.91 Å)", "Pd4": "4 Cu (3 at 2.58 and 1 at 2.81 Å), 3 Au at 2.70 Å and 4 Pd (1 at 2.74 and 3 at 2.96 Å)", "Cu1": "1 Cu at 2.51 Å, 7 Pd (3 at 2.58, 3 at 2.64 and 1 at 2.81 Å) and 3 Au at 3.05 Å", "Cu2": "1 Cu at 2.51 Å and 10 Pd at 2.53 to 2.96 Å", "Au": "8 Pd (2 at 2.66 and 6 at 2.70 Å) and 6 Cu at 3.05 Å"}, "lowest_mixture_of_other_formulas": [{"formula": "PdCu", "space_group": "Pm-3m", "share_of_atoms": 0.667, "formation_energy_eV_per_atom": -0.124, "structure_is_from": "the Materials Project"}, {"formula": "Pd3Au", "space_group": "Pm-3m", "share_of_atoms": 0.333, "formation_energy_eV_per_atom": -0.055, "structure_is_from": "the Materials Project"}], "energy_above_that_mixture_meV_per_atom": 58}, "structure": {"cell": {"a": 4.3, "c": 10.628}, "sites": [["Pd", "1a", 0, 0, 0], ["Pd", "2c", 0, 0, 0.2498], ["Pd", "2d", "1/3", "2/3", 0.1433], ["Pd", "2d", "1/3", "2/3", 0.4013], ["Cu", "2d", "1/3", "2/3", 0.666], ["Cu", "2d", "1/3", "2/3", 0.9025], ["Au", "1b", 0, 0, 0.5]], "relaxed_in": "r²SCAN", "before_relaxation": {"source": "a calculated one from the Alexandria database", "space_group": "P-3m1", "cell": {"a": 4.345, "c": 10.8}, "sites": [["Pd", "1a", 0, 0, 0], ["Pd", "2c", 0, 0, 0.2496], ["Pd", "2d", "1/3", "2/3", 0.1454], ["Pd", "2d", "1/3", "2/3", 0.4018], ["Cu", "2d", "1/3", "2/3", 0.6667], ["Cu", "2d", "1/3", "2/3", 0.9041], ["Au", "1b", 0, 0, 0.5]]}}, "notes_on_the_results": {"notes": ["No lower state came from starting with parallel spins."]}, "run_times": {"relaxation_and_ground_state": ["The learned potential PET-MAD, first guess at the structure, which DFT may not use (12 atoms): 12 s on 4 vCPUs (AMD EPYC).", "r²SCAN single point, 5 runs (12 atoms): from 16 s (243 k-points, light settings) to 28 s (576 k-points) on 4 vCPUs (Intel Xeon), summing to 1.9 min.", "r²SCAN relaxation (12 atoms, 243 k-points, 5 steps): 8 s on 16 vCPUs (Intel Xeon).", "r²SCAN single point with band energies (12 atoms, 243 k-points, bands at 139 k-points): 11 s on 16 vCPUs (AMD EPYC).", "r²SCAN single point with density of states (12 atoms, 144 k-points, 1,152-point k-mesh for the density of states): 10 s on 16 vCPUs (Intel Xeon).", "r²SCAN+SOC single point with density of states (12 atoms, 144 k-points, 1,152-point k-mesh for the density of states): 26 s on 16 vCPUs (Intel Xeon).", "Together these used 23 vCPU-minutes."]}}